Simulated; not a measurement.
{"about": "The threshold displacement energy is the least kinetic energy that one atom of a crystal has to be given for a defect to be left behind. It decides which ions and electrons damage the crystal in plasma etching, ion implantation and electron microscopy, and it depends strongly on the direction of the kick.", "case": "O, bonded to 3 Hf, in HfO2 (monoclinic baddeleyite structure), kicked in one direction (about 3° off the line of one of its bonds, away from that neighbour, 33° from pointing at a bonded neighbour)", "series": ["Displacing O, bonded to 3 Hf, in HfO2 (monoclinic baddeleyite structure), as the kick's direction (indexed in axes of about 5.1, 5.2 and 5.3 Å, with β = 99°) changes", "Displacing an atom X, bonded to 3 A, in crystals AX2 of the monoclinic baddeleyite structure, with the kick's direction fixed (about 3° off the line of one of its bonds, away from that neighbour, 33° from pointing at a bonded neighbour), as the crystal changes"], "method": "Born–Oppenheimer molecular dynamics in r²SCAN, in VASP (plane waves to 400 eV, the PAW files Hf_pv, O_GW_new, the Γ point alone, no spin, and Gaussian smearing of 0.1 eV), in a cell of 192 atoms at the lattice constants of r²SCAN. One atom of the relaxed crystal is given the kick, and our own velocity Verlet integrator moves the atoms on VASP's forces. Friction on the half of the atoms that lie farthest from the kick stands in for the rest of the crystal. A trajectory ends once every atom is back on a site of its own element, though not necessarily its first one, or once the damage has stopped changing. What is left is then relaxed, and counts as damage if an atom is still out of place and the cell lies over 0.5 eV above the perfect one. The kick is raised in strides of 20%, or more while no atom gets far, and the first stride that leaves damage is halved. Where an atom first went over 1.8 bonds and came back, at under two thirds of the threshold, the kicks 9.5% on either side are tried too.", "limits": "The nuclei are classical and start at rest, with no thermal or zero-point motion, which would blur the threshold. The electrons stay in their lowest state without spin, so excited states and doping play no part. The cell as a whole is neutral, though a vacancy and an interstitial in it can take opposite charges. Damage counts as lasting if it's still there at the end, however small the barrier to its healing, so much of it may not survive at room temperature. A stronger kick doesn't always leave more damage, and a narrow window of damage can be missed between the kicks that were tried, or below them.", "tests_of_the_method": "The cell's size, the friction and the rules for ending a trajectory were tested without DFT, on 180 thresholds in eight classical models of Si, diamond, SiC, GaN, CdTe, quartz and MgO, against longer runs in cells of about 4,000 atoms with no friction, and with the damage relaxed in both. Of the thresholds for any damage, 60% were the same and 86% within 20%, but 8% differed by over a factor of 1.5, and those for a vacancy and an interstitial did about as well. In the same models a search in steps of 9.5% found a lower window of damage in a tenth of the cases, a median 30% lower. The PAW files' errors at short range are from two free atoms' energy in r²SCAN, in VASP at 400 eV, less that with all electrons, in PySCF. Of 24 relaxed vacancy–interstitial pairs that were drawn at random (in Al2O3, AlN, GaAs, Ge, MgO, Si3N4, SiC, SiGe, SiO2), and run for 0.5 ps at about 250 K, 24 lasted. ", "lab_check": "In oxides this method missed its check against measurements. It sets r²SCAN's least threshold for a vacancy and an interstitial, over 10 to 16 directions, against one study's least threshold for each atom, as measured by irradiation with electrons: Al in Al2O3, 16.4 against 18 eV (−9%, Radiation Effects 74, 181 (1983)); O in Al2O3, 21.6 against 76 eV (−72%, Radiation Effects 74, 181 (1983)); O in MgO, 19.7 against 49 eV (−60%, J. Chem. Phys. 90, 807 (1989)). Other measurements for O in Al2O3 run from 40 to 90 eV. The median error is 60%, against a pass mark of 25%. Of the 3 pairs whose measured values differ by a factor of 1.5 or more, 3 are in the right order, against a mark of 80%, and the error in their log ratios is 81% of those ratios' size, against a mark of 50%. That is 3 of the 6 atoms that were planned, and the rest were left out for their cost and their little use in chips. Our damage may be among any element and has to last only a picosecond or less, whereas a measurement is put down to one element, and sees only defects that last far longer. The cause of the miss isn't known. These lowest pairs were each run for 0.5 ps at about 280 K and at 890 K. That of O in Al2O3 healed in one of its two runs, but the next lowest, at 23.7 eV, lasted, as did the other two.", "crystal_in_r²SCAN": {"name": "HfO2 (monoclinic baddeleyite structure)", "axes_in_which_directions_are_indexed_Å": {"a": [5.091, 0.0, -0.01], "b": [0.0, 5.159, 0.0], "c": [-0.857, 0.0, 5.198]}, "volume_per_atom_Å³": 11.37, "masses_Da": {"Hf": 178.49, "O": 16.0}, "shortest_distance_between_the_supercell's_images_Å": 13.4, "the_struck_atom's_bonds_Å": {"Hf": [2.03, 2.04, 2.13]}, "the_struck_atom's_Bader_charge": -1.28, "mean_Bader_charges": {"Hf": 2.63, "O": -1.32}}, "direction": {"name": "about 3° off the line of one of its bonds, away from that neighbour, 33° from pointing at a bonded neighbour", "unit_vector": [0.558, -0.781, -0.282], "atoms_near_its_line": [{"element": "Hf", "ahead_Å": 1.72, "aside_Å": 1.1}, {"element": "O", "ahead_Å": 2.05, "aside_Å": 1.92}, {"element": "O", "ahead_Å": 2.34, "aside_Å": 1.03}, {"element": "O", "ahead_Å": 3.74, "aside_Å": 1.45}, {"element": "Hf", "ahead_Å": 4.37, "aside_Å": 1.16}]}, "threshold_displacement_energy_in_r²SCAN": {"for_any_lasting_damage": {"eV": 28.4, "between_eV": [27.1, 29.7]}, "for_a_vacancy_and_an_interstitial": {"eV": 28.4, "between_eV": [27.1, 29.7]}, "about": "Each is the middle of the two kicks that it lies between. The second needs an empty site: one that is left over when as many sites as possible are each given an atom of their own, within 0.8 of their shortest bond, or 0.65 for an atom of another element that has a nearer site. The second is usually sought up to three times the first, or 153 eV. The first also counts switched bonds and swapped atoms, if they cost over 0.5 eV. Either counts damage among any of the crystal's elements, and not only the struck one."}, "kicks_tried_in_r²SCAN": [{"kick_eV": 11.9, "outcome": "no damage: the crystal healed", "farthest_move_of_the_struck_atom_Å": 1.13, "most_kinetic_energy_of_another_atom_eV": 2.0, "fs": 120, "steps": 52, "drift_in_energy_as_percent_of_the_kick": 1.7}, {"kick_eV": 17.2, "outcome": "no damage: the crystal healed", "farthest_move_of_the_struck_atom_Å": 1.23, "most_kinetic_energy_of_another_atom_eV": 2.2, "fs": 118, "steps": 57, "drift_in_energy_as_percent_of_the_kick": 1.5}, {"kick_eV": 24.8, "outcome": "no damage: the crystal healed", "farthest_move_of_the_struck_atom_Å": 2.04, "most_kinetic_energy_of_another_atom_eV": 3.8, "fs": 212, "steps": 90, "drift_in_energy_as_percent_of_the_kick": 1.3}, {"kick_eV": 27.1, "outcome": "no damage: the crystal healed", "farthest_move_of_the_struck_atom_Å": 2.63, "most_kinetic_energy_of_another_atom_eV": 4.4, "fs": 322, "steps": 126, "drift_in_energy_as_percent_of_the_kick": 1.2}, {"kick_eV": 29.7, "outcome": "damage (empty sites: 1 O; atoms between sites or sharing one: 1 O; atoms that are shifted, but keep their neighbours: 1 O)", "farthest_move_of_the_struck_atom_Å": 4.16, "most_kinetic_energy_of_another_atom_eV": 5.0, "stored_energy_eV": 4.83, "fs": 654, "steps": 211, "drift_in_energy_as_percent_of_the_kick": 2.0}], "course_of_the_weakest_damaging_kick_in_r²SCAN": {"kick_eV": 29.7, "columns": ["fs", "the struck atom's distance from its site, Å", "its kinetic energy, eV", "the cell's potential energy, eV"], "rows": [[2.97, 0.55, 25.34, 4.34], [4.18, 0.75, 20.62, 8.98], [5.45, 0.94, 15.12, 14.18], [8.44, 1.24, 12.19, 14.64], [12.98, 1.6, 9.46, 14.23], [19.21, 2.05, 6.62, 15.9], [28.08, 2.65, 4.82, 12.77], [41.54, 3.41, 1.84, 18.33], [63.54, 3.78, 0.09, 19.88], [93.88, 3.86, 0.14, 18.93], [139.16, 3.95, 0.13, 17.87], [207.87, 3.71, 0.09, 16.44], [312.86, 3.79, 0.17, 13.1], [470.36, 3.91, 0.03, 11.44]], "highest_potential_energy": {"eV": 21.47, "as_percent_of_the_kick": 72, "fs": 80.0, "the_struck_atom's_distance_from_its_site_Å": 3.76}, "most_kinetic_energy_of_another_atom": {"element": "O", "eV": 5.0, "fs": 26.8}, "closest_approaches_Å": {"Hf–Hf": 2.98, "Hf–O": 1.39, "O–O": 1.43}, "error_of_the_PAW_files_for_two_free_atoms_that_close_as_percent_of_the_kick": {"Hf–O": 1.8, "O–O": 0.2}}, "what_it_leaves_in_r²SCAN": {"kick_eV": 29.7, "the_struck_atom_ends": "between sites, 4.0 Å from its start", "empty_sites": [{"element": "O", "from_the_struck_atom's_site_Å": 0.0}], "atoms_out_of_place": 2, "those_atoms": [{"atom": "the struck O (number 8)", "moved_Å": 3.98, "nearest_site": "O", "from_that_site_Å": 1.43, "from_the_nearest_empty_site_or_its_periodic_image_Å": 3.98, "neighbours_Å": [["Hf", 2.03], ["Hf", 2.13], ["Hf", 2.18]]}, {"atom": "another O (number 107)", "moved_Å": 0.96, "nearest_site": "O", "from_that_site_Å": 0.96, "from_the_nearest_empty_site_or_its_periodic_image_Å": 5.95, "neighbours_Å": [["Hf", 2.07], ["Hf", 2.11], ["Hf", 2.14]], "note": "It keeps the neighbours that it started with."}], "atoms_that_took_a_like_atom's_site": 0, "stored_energy_eV": 4.83, "stored_as_percent_of_the_kick": 16}, "energies_by_method": {"about": "Single points in VASP, without spin, on the r²SCAN structures from the kick of 29.7 eV, each less the perfect cell's energy in the same method. They show how far the methods agree on the energies behind the threshold, and aren't thresholds themselves.", "potential_energy_of_its_highest_frame": {"r²SCAN": {"eV": 21.47}, "PBEsol": {"eV": 20.46, "percent_over_r²SCAN": -4.7}, "RPBE": {"eV": 20.69, "percent_over_r²SCAN": -3.6}, "HSE06": {"eV": 21.83, "percent_over_r²SCAN": 1.7}, "with_other_settings": {"r²SCAN on four k-points": {"eV": 21.48, "percent_over_r²SCAN": 0.0}}, "the_methods_agree_on_its_sign": true}, "energy_stored_in_the_relaxed_damage": {"r²SCAN": {"eV": 4.83}, "PBEsol": {"eV": 4.64, "percent_over_r²SCAN": -4.0}, "RPBE": {"eV": 4.73, "percent_over_r²SCAN": -2.1}, "HSE06": {"eV": 4.96, "percent_over_r²SCAN": 2.6}, "with_other_settings": {"r²SCAN on four k-points": {"eV": 4.83, "percent_over_r²SCAN": 0.0}}, "the_methods_agree_on_its_sign": true}, "spin": "In r²SCAN, a start from parallel moments on the atoms around the damage finds no lower state with spin."}, "projectiles_from_r²SCAN's_threshold_for_any_damage": {"about": "The least energy with which each could hand a free atom of this element 28.4 eV, in one head-on collision. These aren't a real ion's thresholds: it loses energy on its way in and pushes on several atoms at once, but in a compound can hand on more by way of another element's atom.", "ions_eV": {"H": 127.0, "He": 44.4, "B": 29.5, "F": 28.6, "Ar": 34.8, "As": 49.0, "Xe": 73.3}, "electron_keV": 177.0}, "structures": {"about": "Lengths are in Å, positions are Cartesian, and atoms are counted from 0.", "primitive_cell": {"symbols": ["Hf", "Hf", "Hf", "Hf", "O", "O", "O", "O", "O", "O", "O", "O"], "cell": [[5.0915, 0.0, -0.0104], [0.0, 5.1587, 0.0], [-0.8572, 0.0, 5.1976]], "positions": [[0.4599, 0.216, 4.1151], [3.7744, 4.9427, 1.0721], [3.3457, 2.7954, 3.6709], [0.8885, 2.3634, 1.5163], [0.2476, 3.8289, 0.1092], [3.9866, 1.3299, 5.078], [4.4152, 1.2495, 2.4792], [-0.181, 3.9092, 2.708], [2.0543, 0.856, 0.8077], [2.1799, 4.3027, 4.3795], [2.6085, 3.4354, 1.7807], [1.6257, 1.7234, 3.4065]]}, "struck_atom_of_the_primitive_cell": 8, "supercell_in_primitive_vectors": [[2, 0, 2], [1, -1, -2], [2, 2, 0]], "struck_atom_of_the_supercell": {"number": 8, "starts_at": [2.055, 0.856, 0.809]}, "supercell_after_the_kick_of_29.7_eV": {"symbols": ["Hf", "Hf", "Hf", "Hf", "O", "O", "O", "O", "O", "O", "O", "O", "Hf", "Hf", "Hf", "Hf", "O", "O", "O", "O", "O", "O", "O", "O", "Hf", "Hf", "Hf", "Hf", "O", "O", "O", "O", "O", "O", "O", "O", "Hf", "Hf", "Hf", "Hf", "O", "O", "O", "O", "O", "O", "O", "O", "Hf", "Hf", "Hf", "Hf", "O", "O", "O", "O", "O", "O", "O", "O", "Hf", "Hf", "Hf", "Hf", "O", "O", "O", "O", "O", "O", "O", "O", "Hf", "Hf", "Hf", "Hf", "O", "O", "O", "O", "O", "O", "O", "O", "Hf", "Hf", "Hf", "Hf", "O", "O", "O", "O", "O", "O", "O", "O", "Hf", "Hf", "Hf", "Hf", "O", "O", "O", "O", "O", "O", "O", "O", "Hf", "Hf", "Hf", "Hf", "O", "O", "O", "O", "O", "O", "O", "O", "Hf", "Hf", "Hf", "Hf", "O", "O", "O", "O", "O", "O", "O", "O", "Hf", "Hf", "Hf", "Hf", "O", "O", "O", "O", "O", "O", "O", "O", "Hf", "Hf", "Hf", "Hf", "O", "O", "O", "O", "O", "O", "O", "O", "Hf", "Hf", "Hf", "Hf", "O", "O", "O", "O", "O", "O", "O", "O", "Hf", "Hf", "Hf", "Hf", "O", "O", "O", "O", "O", "O", "O", "O", "Hf", "Hf", "Hf", "Hf", "O", "O", "O", "O", "O", "O", "O", "O"], "cell": [[8.4685, 0.0, 10.3744], [6.806, -5.1587, -10.4056], [10.183, 10.3175, -0.0208]], "positions": [[0.45, 0.21, 4.12], [3.77, 4.94, 1.06], [3.35, 2.76, 3.64], [0.76, 2.53, 1.61], [0.2, 3.88, 0.11], [4.0, 1.34, 5.05], [4.44, 1.22, 2.47], [-0.2, 3.89, 2.74], [2.09, -2.89, -0.52], [2.12, 4.2, 4.36], [2.62, 3.32, 1.67], [1.72, 1.54, 3.17], [6.4, 0.19, -1.12], [9.73, 4.93, -4.12], [9.3, 2.82, -1.53], [6.83, 2.36, -3.67], [6.19, 3.83, -5.07], [9.91, 1.32, -0.14], [10.35, 1.25, -2.74], [5.76, 3.91, -2.49], [8.02, 0.87, -4.41], [8.12, 4.3, -0.83], [8.54, 3.44, -3.42], [7.56, 1.71, -1.79], [5.58, 0.22, 4.11], [8.92, 4.98, 1.06], [8.46, 2.81, 3.66], [6.03, 2.38, 1.5], [5.33, 3.83, 0.1], [9.07, 1.33, 5.06], [9.49, 1.25, 2.47], [4.87, 3.89, 2.69], [7.11, 0.8, 0.83], [7.28, 4.31, 4.36], [7.72, 3.44, 1.76], [6.72, 1.75, 3.41], [4.73, 0.22, 9.28], [8.02, 4.97, 6.24], [7.6, 2.82, 8.85], [5.14, 2.38, 6.69], [4.48, 3.83, 5.28], [8.57, 1.33, 10.37], [8.62, 1.25, 7.65], [4.08, 3.91, 7.87], [6.3, 0.86, 5.98], [6.38, 4.29, 9.56], [6.87, 3.46, 6.97], [5.93, 1.71, 8.56], [5.56, 5.38, 4.1], [8.88, 10.09, 1.08], [8.46, 7.97, 3.65], [5.99, 7.51, 1.5], [5.37, 8.99, 0.09], [9.09, 6.51, 5.05], [9.54, 6.44, 2.45], [4.9, 9.04, 2.67], [7.15, 6.01, 0.8], [7.26, 9.43, 4.38], [7.69, 8.63, 1.77], [6.73, 6.88, 3.38], [11.48, 0.22, -1.13], [14.72, 5.02, -4.11], [14.38, 2.81, -1.53], [11.92, 2.38, -3.7], [11.31, 3.83, -5.12], [15.01, 1.34, -0.13], [15.45, 1.26, -2.75], [10.85, 3.93, -2.51], [13.09, 0.87, -4.42], [13.19, 4.2, -0.71], [13.61, 3.48, -3.42], [12.67, 1.71, -1.82], [10.62, 0.2, 4.11], [13.94, 4.87, 1.14], [13.5, 2.76, 3.7], [11.05, 2.37, 1.5], [10.42, 3.81, 0.09], [14.14, 1.31, 5.1], [14.59, 1.21, 2.5], [10.02, 3.92, 2.7], [12.19, 0.85, 0.77], [12.38, 4.34, 4.34], [12.85, 3.28, 1.8], [11.79, 1.69, 3.44], [9.75, 0.13, 9.14], [13.09, 4.96, 6.26], [12.66, 2.79, 8.86], [10.21, 2.38, 6.69], [9.58, 3.84, 5.29], [13.32, 1.34, 10.28], [13.71, 1.25, 7.68], [9.15, 3.92, 7.89], [11.33, 0.82, 6.04], [11.52, 4.34, 9.52], [11.93, 3.42, 6.94], [10.9, 1.77, 8.65], [11.63, 5.46, -1.05], [14.77, 10.06, -4.06], [14.06, 7.77, -1.44], [11.93, 7.43, -3.78], [11.26, 8.95, -5.14], [14.99, 6.4, -0.11], [15.52, 6.43, -2.73], [10.84, 9.06, -2.57], [13.23, 6.25, -4.76], [13.23, 9.75, -0.68], [13.49, 8.65, -3.24], [13.01, 6.2, -2.39], [10.68, 5.43, 4.05], [14.21, 10.03, 1.09], [13.54, 7.98, 3.68], [11.23, 7.53, 1.37], [10.42, 9.07, 0.07], [14.18, 6.5, 5.08], [14.6, 6.4, 2.49], [10.02, 9.09, 2.68], [12.11, 5.71, 1.09], [12.34, 9.43, 4.42], [12.81, 8.78, 1.82], [11.84, 6.95, 3.38], [9.79, 5.4, 9.29], [13.09, 10.12, 6.25], [12.68, 7.96, 8.85], [10.2, 7.56, 6.69], [9.55, 9.04, 5.32], [13.3, 6.49, 10.26], [13.73, 6.41, 7.66], [9.12, 9.07, 7.92], [11.39, 6.06, 5.97], [11.51, 9.45, 9.56], [11.91, 8.64, 6.98], [10.94, 6.9, 8.59], [15.72, 0.22, 4.14], [19.06, 4.91, 1.02], [18.62, 2.79, 3.64], [16.16, 2.35, 1.5], [15.55, 3.81, 0.11], [19.25, 1.32, 5.03], [19.69, 1.23, 2.44], [15.1, 3.88, 2.72], [17.31, 0.82, 0.8], [17.45, 4.28, 4.37], [17.88, 3.42, 1.75], [16.91, 1.7, 3.39], [16.58, 5.38, -1.12], [19.92, 10.09, -4.17], [19.48, 7.96, -1.57], [17.01, 7.55, -3.68], [16.34, 9.01, -5.09], [20.15, 6.47, -0.17], [20.59, 6.43, -2.77], [15.91, 9.07, -2.5], [18.25, 6.13, -4.49], [18.31, 9.46, -0.85], [18.73, 8.64, -3.42], [17.81, 6.85, -1.83], [15.73, 5.36, 4.12], [19.04, 10.1, 1.04], [18.63, 7.94, 3.62], [16.19, 7.45, 1.5], [15.54, 8.91, 0.11], [19.26, 6.44, 5.01], [19.7, 6.4, 2.4], [15.18, 9.03, 2.71], [17.36, 6.0, 0.76], [17.45, 9.44, 4.33], [17.89, 8.56, 1.74], [16.93, 6.84, 3.38], [14.88, 5.37, 9.29], [18.18, 10.08, 6.21], [17.77, 7.93, 8.84], [15.31, 7.53, 6.69], [14.67, 9.01, 5.28], [18.35, 6.48, 10.24], [18.88, 6.46, 7.64], [14.24, 9.07, 7.87], [16.49, 6.02, 5.99], [16.62, 9.47, 9.54], [17.01, 8.6, 6.94], [16.04, 6.89, 8.58], [20.84, 5.36, 3.99], [24.08, 10.15, 1.02], [23.64, 7.93, 3.66], [21.27, 7.52, 1.42], [20.61, 8.99, 0.04], [24.38, 6.51, 5.04], [24.75, 6.44, 2.45], [20.2, 9.06, 2.65], [22.52, 6.1, 0.67], [22.45, 9.35, 4.45], [22.96, 8.65, 1.77], [22.03, 6.81, 3.2]]}}, "run_times": ["r²SCAN relaxation of the crystal's own cell in VASP (12 atoms): 1,256 s on 16 vCPUs (AMD EPYC).", "r²SCAN relaxation in VASP (192 atoms): 913 s on 32 vCPUs (AMD EPYC).", "a leg of a r²SCAN trajectory in VASP, 10 runs (192 atoms): 1,370 to 7,385 s each on 32 vCPUs (AMD EPYC, Intel Xeon).", "r²SCAN relaxation after a trajectory, in VASP (192 atoms): 1,337 s on 32 vCPUs (AMD EPYC).", "single points in VASP (r²SCAN, PBEsol, RPBE), 3 runs (192 atoms): 250 to 399 s each on 32 vCPUs (AMD EPYC).", "single point in VASP (r²SCAN), 4 runs (192 atoms): 319 to 1,182 s each on 32 vCPUs (AMD EPYC, Intel Xeon).", "single points in VASP (r²SCAN, HSE06), 3 runs (192 atoms): 2,518 to 3,231 s each on 32 vCPUs (AMD EPYC, Intel Xeon).", "r²SCAN single point in VASP, with Bader's charges by critic2 (192 atoms): 284 s on 32 vCPUs (AMD EPYC)."]}